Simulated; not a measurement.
{"formula": "Ba2Bi2O2Se3", "space_group": "C2/m", "property": "surface energy and band edges", "of": {"face": "(0 1 0)", "termination": "Se (out of Ba2Bi2O2Se3), with Ba2Bi2O2Se2 (out of Ba2Bi2O2Se3) at 2.09 Å and Ba2Bi2O2Se3 at 4.18 Å beneath it as cut"}, "method": {"name": "r²SCAN+rVV10 on a slab, with HSE06 for the band edges that are marked so", "program": "dft", "known_error": "In our tests on ten faces, ionisation energies were on average 0.4 eV off in HSE06 and 0.8 in r²SCAN, and up to 1.1 and 1.7 too low (MgO), and seven faces' affinities 0.3 and 0.4 eV off on average, and up to 0.9 and 1.2; the surface energy is untested."}, "notes": ["The cut isn't flat, but goes round some atoms.", "The cut breaks 7.1 Ba–Se (3.51 to 3.64 Å), 7.1 Bi–Se (2.91 to 3.01 Å) and 3.5 Ba–O (2.60 Å) bonds per nm², for the two new faces together.", "The slab is bare and stoichiometric. A learned potential (PET-OMat) chose its cut and starting positions, from which r²SCAN+rVV10 relaxed it, with its middle held. A reconstruction may have been missed.", "The remaining notes are on the crystal's structure and ground state.", "Without spin–orbit coupling, the gap in r²SCAN+rVV10 of a compound of Pb, Bi or Po can be far wider than the real one, as it is in PbTe and Bi₂Te₃.", "With spin–orbit coupling a gap in r²SCAN+rVV10 is usually too narrow, so it needn't be nearer the real one than the gap without."], "caution": "Some of these results are doubtful; see the notes after them.", "values": {"surface_energy_J_per_m2": 0.69, "ionisation_energy_eV": 5.15, "electron_affinity_eV": 3.54, "ionisation_energy_hse06_eV": 5.3, "electron_affinity_hse06_eV": 3.42, "gap_at_face_eV": 1.62, "tensile_surface_stress_averaged_over_directions_N_per_m": -0.3, "outer_atoms_move_out_from_slab_middle_A": {"Se": -0.26}}, "structure": {"cell": {"a": 13.905, "b": 4.18, "c": 9.781, "beta": 123.6}, "sites": [["Ba", "4i", 0.0989, 0, 0.3963], ["Bi", "4i", 0.3135, 0, 0.8668], ["O", "4i", 0.3138, 0, 0.6543], ["Se", "2a", 0, 0, 0], ["Se", "4i", 0.3611, 0, 0.2709]], "relaxed_in": "r²SCAN+rVV10", "starting_structure": "a measured one from the Crystallography Open Database", "slab": {"atoms": 72, "thickness_A": 16.7, "surface_cell": {"a": 9.78, "b": 11.77, "gamma": 79.8}}}, "ground_state": {"method": "r²SCAN+rVV10", "program": "dft", "energy_above_hull_meV_per_atom": 0, "magnetic_order": "none"}, "notes_on_the_results": {"notes": ["The gap at the face isn't converged with thickness: a thinner slab's is at most 1.21 eV.", "The values leave out spin–orbit coupling, which takes the crystal's gap from 1.62 to 1.18 eV, and can move both band edges.", "The remaining notes are on the crystal's structure and ground state.", "The crystal's relaxation began in space group P2_1/c with 18 atoms in the primitive cell, and ended within 0.03 Å of the higher symmetry of space group C2/m."]}, "run_times": {"this_property": ["The learned potential PET-OMat, first guess at the structure, which DFT may not use (9 atoms): 14 s on 4 vCPUs (AMD EPYC).", "The learned potential PET-OMat, screening and relaxations of candidate slabs, 3 runs (at most 128 atoms): from 37 s (1 face) to 4.5 min (14 faces) on 16 vCPUs (AMD EPYC), summing to 6.2 min.", "r²SCAN+rVV10 relaxation in a fixed cell, 6 runs (cell with vacuum): from 11 s (18 atoms, 8 k-points, 6 steps) to 88 s (72 atoms, 4 k-points, 7 steps) on 16 vCPUs (AMD EPYC), summing to 4.9 min.", "r²SCAN+rVV10 single point, 9 runs: from 8 s (18 atoms, 3×3×3 k-mesh) to 72 s (72 atoms, 6 k-points, cell with vacuum) on 16 vCPUs (AMD EPYC), summing to 4.0 min.", "r²SCAN+rVV10 single point, 3 runs: from 11 s (18 atoms, 6 k-points, cell with vacuum) to 15 s (9 atoms, 60 k-points) on 4 vCPUs (AMD EPYC), summing to 37 s.", "r²SCAN+rVV10 single point with band energies, 3 runs (cell with vacuum): from 40 s (27 atoms, 15 k-points, bands at 35 k-points) to 2.5 min (72 atoms, 6 k-points, bands at 14 k-points) on 16 vCPUs (AMD EPYC), summing to 4.6 min.", "r²SCAN+rVV10 single point with band energies, 2 runs (9 atoms, bands at 1 k-point): 8 s (36 k-points) and 9 s (54 k-points) on 4 vCPUs (AMD EPYC).", "HSE06 single point with band energies (9 atoms, 54 k-points, bands at 5 k-points): 27 s on 16 vCPUs (AMD EPYC).", "HSE06 single point (18 atoms, 6 k-points, cell with vacuum): 4.0 min on 16 vCPUs (AMD EPYC).", "HSE06 single point, 2 runs (4 k-points, cell with vacuum): 85 s (36 atoms) and 2.9 min (45 atoms) on 16 vCPUs (AMD EPYC).", "Together these used 7.7 vCPU-hours.", "These runs were for 3 cuts of its faces together."]}}